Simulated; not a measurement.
{"formula": "Sc2S3", "space_group": "Fddd", "property": "Seebeck coefficient against doping and temperature", "of": {"carriers": "electrons"}, "method": {"name": "Boltzmann equation at a constant relaxation time, on HSE06's bands with spin–orbit coupling, as our own script fitted them to its levels and r²SCAN's", "program": "The DFT code and BoltzTraP2 26.3.1", "known_error": "In our only tests with gaps over 1 eV in r²SCAN, on three oxides and TiCoSb, whose gaps reach 2.2 eV, it fell short of all 14 measured coefficients, typically by a third. Our checks add no k-points between the lines that a note describes, so a value can occasionally be off by several times what they show, above all where many bands cross near an edge, as in a supercell."}, "notes": ["Each mass is that of one parabolic band with as many electrons and the same conductivity or Seebeck coefficient.", "The values without an axis are for grains of all orientations side by side.", "While one sign of carrier conducts, the coefficient depends on how the relaxation time changes with energy, and not on its length. The second set of values has scattering in proportion to the density of states, which in doped crystals missed measurements by more, nearly always falling short, and sometimes had the wrong sign.", "The highest power factor is sought among the dopings of 10¹⁷ to 10²¹ per cm³ that give the coefficient the carriers' own sign, and leave the Fermi level within 0.5 eV of the gap.", "Doping only moves the Fermi level in the static crystal's bands, which is crude at 10²¹ per cm³. Phonon drag and polarons are left out, and whether the crystal can be so doped or so heated isn't calculated.", "The remaining notes are on the crystal's structure and ground state.", "The gap in r²SCAN is typically 20 to 30% too narrow, by our tests."], "structure": {"origin_choice": 2, "cell": {"a": 7.413, "b": 10.42, "c": 22.12}, "sites": [["Sc", "16g", 0.125, 0.125, 0.0414], ["Sc", "16g", 0.125, 0.125, 0.3774], ["S", "16e", 0.3653, 0.125, 0.125], ["S", "32h", 0.1166, 0.3702, 0.2056]], "relaxed_in": "r²SCAN", "starting_structure": "a calculated one from the Materials Project"}, "values": {"net_doping_per_cm3": [1e+18, 1e+19, 1e+20, 1e+21], "seebeck_coefficient_microvolt_per_K": {"300 K": [-511, -316, -142, -33], "600 K": [-607, -409, -218, -67], "900 K": [-658, -460, -266, -98]}, "seebeck_coefficient_with_scattering_by_density_of_states_microvolt_per_K": {"300 K": [-448, -255, -97, -21], "600 K": [-548, -352, -168, -39], "900 K": [-604, -406, -215, -59]}, "seebeck_coefficient_by_axis_microvolt_per_K": {"a": {"300 K": [-520, -325, -148, -37], "600 K": [-616, -418, -227, -73], "900 K": [-668, -470, -275, -103]}, "b": {"300 K": [-501, -306, -136, -30], "600 K": [-600, -402, -214, -61], "900 K": [-652, -454, -260, -91]}, "c": {"300 K": [-516, -320, -143, -31], "600 K": [-605, -407, -215, -66], "900 K": [-655, -457, -262, -98]}}, "conductivity_over_relaxation_time_1e18_per_ohm_m_s": {"300 K": [0.059, 0.59, 5.8, 47], "600 K": [0.056, 0.56, 5.4, 46], "900 K": [0.052, 0.52, 5.1, 44]}, "conductivity_over_relaxation_time_by_axis_1e18_per_ohm_m_s": {"a": {"300 K": [0.056, 0.56, 5.8, 54], "600 K": [0.057, 0.57, 5.7, 53], "900 K": [0.055, 0.55, 5.5, 51]}, "b": {"300 K": [0.07, 0.7, 6.4, 50], "600 K": [0.062, 0.62, 6.0, 48], "900 K": [0.056, 0.56, 5.5, 45]}, "c": {"300 K": [0.05, 0.5, 5.1, 37], "600 K": [0.048, 0.48, 4.7, 37], "900 K": [0.044, 0.44, 4.3, 36]}}, "undoped_seebeck_coefficient_microvolt_per_K": {"900 K": -331}, "undoped_seebeck_coefficient_with_scattering_by_density_of_states_microvolt_per_K": {"900 K": -384}, "undoped_seebeck_coefficient_by_axis_microvolt_per_K": {"a": {"900 K": -377}, "b": {"900 K": -325}, "c": {"900 K": -284}}, "undoped_conductivity_over_relaxation_time_1e18_per_ohm_m_s": {"900 K": 5e-05}, "undoped_conductivity_over_relaxation_time_by_axis_1e18_per_ohm_m_s": {"a": {"900 K": 5.2e-05}, "b": {"900 K": 5.4e-05}, "c": {"900 K": 4.4e-05}}, "undoped_carriers_of_each_sign_per_cm3": {"900 K": 610000000000000.0}, "fermi_level_above_the_conduction_band_bottom_eV": {"300 K": [-0.08, -0.02, 0.06, 0.28], "600 K": [-0.23, -0.11, 0.03, 0.27], "900 K": [-0.4, -0.22, -0.03, 0.26]}, "conductivity_mass_in_electron_masses": {"300 K": [0.48, 0.48, 0.49, 0.6], "600 K": [0.51, 0.51, 0.52, 0.62], "900 K": [0.54, 0.54, 0.55, 0.64]}, "seebeck_mass_in_electron_masses": {"300 K": [1.1, 1.2, 1.2, 1.1], "600 K": [1.2, 1.2, 1.2, 1.1], "900 K": [1.2, 1.2, 1.2, 1.2]}, "highest_power_factor_over_relaxation_time_1e10_W_per_m_K2_s": {"300 K": 12, "600 K": 30, "900 K": 48}, "doping_at_that_power_factor_per_cm3": {"300 K": 1e+20, "600 K": 3e+20, "900 K": 4e+20}, "seebeck_coefficient_at_that_power_factor_microvolt_per_K": {"300 K": -128, "600 K": -147, "900 K": -155}, "gap_of_these_bands_eV": 1.95}, "ground_state": {"method": "r²SCAN", "program": "dft", "energy_above_hull_meV_per_atom": 0, "magnetic_order": "none"}, "notes_on_the_results": {"notes": ["The bands are r²SCAN's, corrected by a fit to HSE06's own levels at 36 k-points. Near the edges the fit misses a point that is left out of it by about 2 meV, on average.", "The bands have a gap of 1.95 eV, against a gap of 1.35 eV in r²SCAN with spin–orbit coupling.", "Within 0.3 eV of their bottom, the conduction bands have minima at the zone-boundary point k = (0, 1, 0) (one valley, shared by 2 bands) and at Γ (one valley, 0.03 eV higher). Here k is in the reciprocal axes of the conventional cell. Valleys with a barrier of under 15 meV between them count as one. Where two bands cross, the interpolation can make the crossing look like a valley.", "The sums count the calculated bands' states within 1.2 eV of the band edges, with BoltzTraP2's limit on the Fermi function's argument (fd._FD_XMAX) set to 60. For the second set, our script finds the mean squared velocity at each energy in bins of 0.005 meV, on up to eight randomly shifted k-meshes.", "BoltzTraP2 interpolated the bands from 855 k-points that symmetry leaves distinct, and misses further points near the edges by about 1 meV. The crystal's lattice planes lie up to 11.1 Å apart, so each k-point near a band edge was put on a line of 16 across the zone, at right angles to those planes. As a check, the sums were repeated with lines of half as many, and with a Fourier series that is smoother from one line to the next, each time with other random shifts. That changes the given tables of Seebeck coefficients and conductivities by 2% or less, with a coefficient's size taken as at least 86 μV/K and at most 500.", "The undoped values hang on the gap, and the coefficient above all on the assumption that electrons and holes have the same relaxation time. At 900 K they hold only for a perfect crystal, since a real one's defects can outnumber so few carriers. At 300 and 600 K so few carriers cross the gap that they aren't given."]}, "run_times": {"this_property": ["r²SCAN+SOC single point with band energies, 15 runs (20 atoms, 24 k-points): from 35 s (bands at 5 k-points) to 12 min (bands at 80 k-points) on 16 vCPUs, summing to 95 min.", "Gaussian-process model of a hybrid's correction to the bands, 3 runs: 1 to 2 s each on 4 vCPUs (AMD EPYC), summing to 5 s.", "HSE06+SOC single point with band energies, 4 runs (20 atoms, 15 k-points, light settings): from 3.8 min (bands at 6 k-points) to 12 min (bands at 9 k-points) on 32 vCPUs, summing to 31 min.", "BoltzTraP2, band interpolation and Boltzmann transport, 3 runs (20 atoms, 12 bands): from 18 s (449 irreducible k-points) to 29 s (855 irreducible k-points) on 4 vCPUs (AMD EPYC), summing to 74 s.", "BoltzTraP2, band interpolation and search for valleys (20 atoms, 12 bands, 221 irreducible k-points): 3 s on 4 vCPUs (AMD EPYC).", "Together these used 42 vCPU-hours."]}}